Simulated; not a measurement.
{"formula": "Y2Ru3Ge", "space_group": "R-3m", "property": "magnetic ground state among collinear orders", "method": {"name": "r²SCAN", "program": "dft", "known_error": "On metals with no moment on V to Ni or in an f shell in our tests, it told rightly whether a magnet has a net moment or is an antiferromagnet in 4 of 7, gave moments to 7 of 18 that have no magnetic order, and made weak magnets' moments several times too large. Its competing phases and elements may have used any of our builds. Put on one zero, their energies agreed within 0.13 meV per atom in nine of ten, but about one magnetic run in fifty ended in another state."}, "notes": ["The moments are spins alone, and a site's is that within a sphere whose radius is about 0.4 of its atom's shortest bond.", "r²SCAN can give a metal moments that are too large, or that the real one lacks, and can choose the wrong order."], "caution": "Some of these results are doubtful; see the notes after them.", "structure": {"cell": {"a": 5.437, "c": 12.531}, "sites": [["Y", "6c", 0, 0, 0.3752], ["Ru", "9d", 0.5, 0, 0.5], ["Ge", "3a", 0, 0, 0]], "relaxed_in": "r²SCAN", "starting_structure": "a calculated one from the Alexandria database"}, "values": {"magnetic_order": "ferromagnetic", "kind_of_order_is_decided_in_this_method": false, "net_moment_μB_per_formula_unit": 2.03, "magnetisation_T": 0.22, "site_moments_μB": {"Y": -0.12, "Ru": 0.81}, "spin_polarisation_at_fermi_level_percent": -3, "list_of_orders": [{"order": "spins opposed in all of the Ru–Ru pairs at 4.46 Å and none at 4.71 Å", "energy_meV_per_magnetic_atom": -0.8}, {"order": "parallel spins", "energy_meV_per_magnetic_atom": 0}, {"order": "spins opposed in all of the Ru–Ru pairs at 4.46 Å and all at 4.71 Å (0.4 μB on only 2/3 of the Ru)", "energy_meV_per_magnetic_atom": 45}, {"order": "spins opposed in none of the Ru–Ru pairs at 4.46 Å and all at 4.71 Å (0.5 μB on only 2/3 of the Ru)", "energy_meV_per_magnetic_atom": 46}]}, "ground_state": {"method": "r²SCAN", "program": "dft", "energy_above_hull_meV_per_atom": 85}, "notes_on_the_results": {"notes": ["By their coarse meshes of k-points, the list's energies can be several meV off.", "The polarisation is averaged over about 0.1 eV, and is negative since it favours the minority spin.", "The magnetic order is undecided, since the lowest states are too close to rank with confidence. One of them has opposed spins and no net moment, and the values are for another.", "This is the lowest state found from nine collinear starts. The list's distances and energies, per Ru, are from rougher runs with fewer k-points, on the structure relaxed from parallel spins. With the full k-points, and relaxed only where that promised a gain, the best other state lies 1.3 meV per Ru higher. The list leaves out the state without moments, which lies at +51.", "The ground state leaves out spin–orbit coupling, which is strong on Ru, and can change or remove the moments, and with them the order and any gap."]}}